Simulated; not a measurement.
{"formula": "Ba6Sr2Pd", "space_group": "Fm-3m", "property": "magnetic moments under pressure", "method": {"name": "r²SCAN, from cells of slightly less and more volume with the shape and atoms relaxed, at 0 K", "program": "dft", "known_error": "In our tests of r²SCAN on three strongly magnetic metals, the net moment's fall with pressure was within 12% of the measured one in two of them, but three times too small in YFe₂, and in 29 crystals whose d ln m/d ln V was 1 or more, another meta-GGA found no magnetic order in half, and typically differed by a factor of two in the rest."}, "caution": "Some of these results are doubtful; see the notes after them.", "values": {"log_moment_slope_with_log_volume": -0.3, "hydrostatic_bulk_modulus_GPa": 10.3}, "structure": {"cell": {"a": 12.843}, "sites": [["Ba", "24e", 0.2452, 0, 0], ["Sr", "8c", 0.25, 0.25, 0.25], ["Pd", "4a", 0, 0, 0]], "relaxed_in": "r²SCAN", "starting_structure": "a calculated one from the Alexandria database"}, "ground_state": {"method": "r²SCAN", "program": "dft", "energy_above_hull_meV_per_atom": 16, "magnetic_order": "ferromagnetic", "kind_of_order_is_decided_in_this_method": false}, "notes_on_the_results": {"notes": ["With 2% less and more volume (steps of 0.02 in ln V), and the shape and atoms relaxed, in the same magnetic order, the pressure changes by +0.21 and −0.20 GPa, which is a bulk modulus of 10.3 GPa.", "The integral of the spin density's size, which is 0.18 μB per atom, changes by +0.61% when squeezed and by −0.61% when stretched, so d ln m/d ln V is −0.30. The net moment changes by −0.010 and +0.007 μB per formula unit.", "Its elastic constants didn't settle whether the structure is mechanically stable, and these results are for it with its symmetry kept.", "The remaining notes are on the crystal's structure and ground state.", "The magnetic order is undecided, since no order with opposed spins was tried. DFT often gives a metal weak moments that the real one lacks, so this one's may not be real."]}, "run_times": {"this_property": ["r²SCAN relaxation in a fixed cell, 3 runs (9 atoms, 6×6×6 k-mesh, spin-polarised): from 23 s (2 steps) to 34 s (3 steps) on 16 vCPUs (AMD EPYC), summing to 89 s."]}}